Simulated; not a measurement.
{"material": "amorphous In₀.₇Sc₀.₃O₁.₂₉N₀.₁₄ on Si", "family": "amorphous insulators on silicon, germanium and other cubic channels", "design": {"channel": "Si", "host": "In", "guest": "Sc", "share": 0.3, "nitrogen": 0.1}, "what": "one periodic stack of amorphous In₀.₇Sc₀.₃O₁.₂₉N₀.₁₄ and Si(001), with two interfaces", "formula": "In37Sc16N9O82Si88", "method": "A stack is periodic, with two abrupt interfaces on Si(001), and has no native oxide, interlayer, hydrogen or fixed charge. The insulator has just enough extra anions to take the electrons of the faces' cut bonds. The insulator was melted and quenched between the faces by the learned potential PET-MAD, with every mass set to 25 u, under restraints that keep the channel whole, its back bonds free of anions, the anions apart and the film unpolarised. Then r²SCAN relaxed it for up to about eight steps at one k-point, with the channel's inner planes held, and lined up the two sides by the potentials at their atoms. The insulator's edges are medians over 6 cells of the glass alone, which PET-MAD quenched and r²SCAN relaxed. They are from PBE0 with 1/ε∞ of exact exchange, in one snapshot of PET-MAD's zero-point and 300 K vibrations. The channel's edges are HSE06's at r²SCAN's lattice, with the valence edge raised as spin–orbit coupling raises r²SCAN's. The code is our DFT code, but for the channel's lattice and spin–orbit shift and the glass's ε∞, which are VASP's.", "check_against_measurements": {"summary": "This method failed its check, against internal photoemission from one group on 12 channels and photoemission from seven groups on silicon. Between channels, a change in the insulator's conduction edge over the channel's valence edge was 0.68 eV off (root mean square), where 0.5 was allowed and predicting no change gives 0.70. A change of insulator was 0.69 eV off for electrons, against 0.64, and 0.87 for holes, against 0.92. Without silica, both were about twice as far off as predicting no change. Against internal photoemission, the conduction edges of insulators other than silica lay 0.5 eV too low on silicon, on average, and 0.5 eV too high on germanium. Barriers for holes were 0.7 eV too high on average, and Al₂O₃'s and HfO₂'s on silicon 0.9 to 2.3 eV too high. Nine of the alloy channels weren't compared, SiGe among them. The channel's gap, which the barrier for electrons subtracts, is unchecked, as are the density, the permittivity and the bonds.", "properties": {}}, "caveats": ["The potential feels no long-range field, and it sets where the ions near the interface end up, and so the interface's dipole. Melting eight pairs again in r²SCAN moved their mean barriers by up to 0.7 eV, and the standard errors leave that out.", "A stack has a gap if r²SCAN gives it over 0.3 eV at its one k-point. The others are averaged in, and the mean is unsound if they are the majority.", "By our own rule, a cell is partly crystallised if its cations' strongest Bragg peak is over half a perfect crystal's. Glassy ones have 0.15 to 0.4 of it, and some lie between.", "The hybrid's gaps of these glasses can miss those of real films by about 2 eV either way. Silica's is 9.9 eV against a measured 8.9 (Afanas'ev and Stesmans, 2000)."], "this_stack": {"electron_barrier_ev": null, "hole_barrier_ev": null, "r2scan_gap_at_one_k_point_ev": 0.04}, "mean_of_all_stacks": {"electron_barrier_ev": null, "hole_barrier_ev": null, "percent_with_a_gap": 20.0}, "partly_crystallised": false, "strongest_bragg_peak_of_the_cations": 0.235, "mean_atom_of_the_channel_faces": {"bonds_to_insulator_anions": 2.125, "bonds_to_insulator_cations": 0.0, "bonds_along_the_face": 0.0, "share_with_under_four_bonds": 0.0}, "largest_force_left_ev_angstrom": 0.304, "quench_ps": 13.8, "structure_from_learned_potential": {"lattice_angstrom": [[10.88, 0.0, 0.0], [0.0, 10.88, 0.0], [0.0, 0.0, 32.759]], "sites_fractional": [["Si", 0.0162, 0.0214, 0.421], ["Si", 0.2372, 0.2195, 0.4201], ["Si", 0.9886, 0.4826, 0.4145], ["Si", 0.2712, 0.7648, 0.4164], ["Si", 0.4772, 0.9654, 0.4195], ["Si", 0.7706, 0.2807, 0.4177], ["Si", 0.5309, 0.526, 0.421], ["Si", 0.7511, 0.7224, 0.4167], ["Si", 0.1344, 0.3683, 0.3763], ["Si", 0.3789, 0.1166, 0.3765], ["Si", 0.1201, 0.8725, 0.377], ["Si", 0.3814, 0.6231, 0.3765], ["Si", 0.6239, 0.3784, 0.3757], ["Si", 0.8727, 0.1254, 0.3776], ["Si", 0.6297, 0.8685, 0.3775], ["Si", 0.8795, 0.6186, 0.3707], ["Si", 0.0008, 0.2492, 0.334], ["Si", 0.2488, 0.9974, 0.3339], ["Si", 0.0007, 0.7513, 0.3323], ["Si", 0.2528, 0.4989, 0.3343], ["Si", 0.4985, 0.2489, 0.3345], ["Si", 0.749, 0.9993, 0.3348], ["Si", 0.503, 0.75, 0.3334], ["Si", 0.7475, 0.498, 0.3314], ["Si", 0.125, 0.125, 0.2906], ["Si", 0.375, 0.375, 0.2906], ["Si", 0.125, 0.625, 0.2906], ["Si", 0.375, 0.875, 0.2906], ["Si", 0.625, 0.125, 0.2906], ["Si", 0.875, 0.375, 0.2906], ["Si", 0.625, 0.625, 0.2906], ["Si", 0.875, 0.875, 0.2906], ["Si", 0.0, 0.0, 0.2491], ["Si", 0.25, 0.25, 0.2491], ["Si", 0.0, 0.5, 0.2491], ["Si", 0.25, 0.75, 0.2491], ["Si", 0.5, 0.0, 0.2491], ["Si", 0.75, 0.25, 0.2491], ["Si", 0.5, 0.5, 0.2491], ["Si", 0.75, 0.75, 0.2491], ["Si", 0.125, 0.375, 0.2076], ["Si", 0.375, 0.125, 0.2076], ["Si", 0.125, 0.875, 0.2076], ["Si", 0.375, 0.625, 0.2076], ["Si", 0.625, 0.375, 0.2076], ["Si", 0.875, 0.125, 0.2076], ["Si", 0.625, 0.875, 0.2076], ["Si", 0.875, 0.625, 0.2076], ["Si", 0.0, 0.25, 0.1661], ["Si", 0.25, 0.0, 0.1661], ["Si", 0.0, 0.75, 0.1661], ["Si", 0.25, 0.5, 0.1661], ["Si", 0.5, 0.25, 0.1661], ["Si", 0.75, 0.0, 0.1661], ["Si", 0.5, 0.75, 0.1661], ["Si", 0.75, 0.5, 0.1661], ["Si", 0.125, 0.125, 0.1245], ["Si", 0.375, 0.375, 0.1245], ["Si", 0.125, 0.625, 0.1245], ["Si", 0.375, 0.875, 0.1245], ["Si", 0.625, 0.125, 0.1245], ["Si", 0.875, 0.375, 0.1245], ["Si", 0.625, 0.625, 0.1245], ["Si", 0.875, 0.875, 0.1245], ["Si", 0.9948, 0.0053, 0.0834], ["Si", 0.25, 0.2468, 0.082], ["Si", 0.9949, 0.5049, 0.0823], ["Si", 0.2556, 0.7433, 0.0839], ["Si", 0.5013, 0.9988, 0.0807], ["Si", 0.7478, 0.2492, 0.0816], ["Si", 0.4957, 0.5052, 0.0821], ["Si", 0.7434, 0.7504, 0.08], ["Si", 0.1266, 0.3806, 0.0431], ["Si", 0.3626, 0.1102, 0.0391], ["Si", 0.1044, 0.8527, 0.0499], ["Si", 0.3806, 0.6324, 0.0381], ["Si", 0.6141, 0.3732, 0.0419], ["Si", 0.8751, 0.1275, 0.038], ["Si", 0.6197, 0.8742, 0.0345], ["Si", 0.8652, 0.6234, 0.0376], ["Si", 0.9863, 0.2801, 0.9984], ["Si", 0.2285, 0.9528, 0.0062], ["Si", 0.0013, 0.7425, 0.9961], ["Si", 0.2214, 0.5324, 0.9998], ["Si", 0.4932, 0.241, 0.0003], ["Si", 0.7875, 0.971, 0.9948], ["Si", 0.4693, 0.8209, 0.9802], ["Si", 0.7555, 0.4742, 0.9974], ["O", 0.2343, 0.1185, 0.6472], ["O", 0.5066, 0.7184, 0.6329], ["Sc", 0.7503, 0.8385, 0.7409], ["O", 0.2967, 0.2457, 0.5823], ["O", 0.7582, 0.8294, 0.6607], ["O", 0.8348, 0.7555, 0.4557], ["In", 0.6102, 0.4216, 0.6145], ["In", 0.5649, 0.8855, 0.669], ["In", 0.0447, 0.7198, 0.7006], ["O", 0.3146, 0.8399, 0.9839], ["O", 0.4031, 0.54, 0.722], ["O", 0.6686, 0.0027, 0.712], ["O", 0.5554, 0.2352, 0.6323], ["In", 0.797, 0.1318, 0.8601], ["Sc", 0.0728, 0.0411, 0.8386], ["O", 0.1262, 0.6411, 0.7542], ["O", 0.3657, 0.7512, 0.5326], ["In", 0.3531, 0.4525, 0.8551], ["O", 0.8665, 0.3728, 0.9869], ["In", 0.2992, 0.2003, 0.7588], ["O", 0.9102, 0.8801, 0.9922], ["N", 0.5016, 0.5699, 0.8576], ["In", 0.6233, 0.0972, 0.7699], ["O", 0.4051, 0.755, 0.7891], ["O", 0.7735, 0.9892, 0.9452], ["In", 0.2271, 0.485, 0.7463], ["N", 0.4366, 0.0804, 0.7847], ["O", 0.5938, 0.4561, 0.7779], ["Sc", 0.7293, 0.6444, 0.663], ["O", 0.5348, 0.9773, 0.6091], ["Sc", 0.2132, 0.0743, 0.583], ["O", 0.6403, 0.4786, 0.674], ["O", 0.1525, 0.0001, 0.9661], ["O", 0.6041, 0.0792, 0.8764], ["O", 0.165, 0.3102, 0.7309], ["O", 0.8973, 0.9668, 0.8684], ["In", 0.6349, 0.6069, 0.9043], ["O", 0.699, 0.2523, 0.7304], ["In", 0.803, 0.8257, 0.8346], ["N", 0.0482, 0.2529, 0.9523], ["Sc", 0.6374, 0.3764, 0.5087], ["O", 0.4104, 0.2645, 0.706], ["In", 0.953, 0.9756, 0.5282], ["O", 0.8863, 0.3749, 0.4223], ["In", 0.774, 0.6745, 0.5504], ["O", 0.4186, 0.307, 0.9619], ["Sc", 0.2137, 0.42, 0.5861], ["N", 0.7155, 0.2676, 0.4656], ["O", 0.96, 0.0941, 0.7896], ["Sc", 0.6345, 0.3893, 0.8351], ["In", 0.8636, 0.5531, 0.8088], ["O", 0.7375, 0.6928, 0.7872], ["O", 0.7503, 0.5142, 0.5144], ["O", 0.3009, 0.2595, 0.4621], ["O", 0.9649, 0.9662, 0.4638], ["O", 0.284, 0.3922, 0.7981], ["In", 0.6636, 0.103, 0.4901], ["N", 0.8016, 0.1132, 0.6218], ["Sc", 0.4873, 0.8159, 0.5793], ["In", 0.1032, 0.3217, 0.8264], ["In", 0.8906, 0.9411, 0.633], ["O", 0.405, 0.9106, 0.8745], ["In", 0.4071, 0.1097, 0.8482], ["O", 0.6077, 0.1748, 0.9772], ["O", 0.4861, 0.2996, 0.8624], ["O", 0.2202, 0.7287, 0.6744], ["In", 0.4044, 0.7353, 0.8541], ["O", 0.1258, 0.1208, 0.431], ["Sc", 0.0107, 0.7282, 0.4752], ["In", 0.1114, 0.7663, 0.5751], ["In", 0.9442, 0.4722, 0.5114], ["O", 0.9579, 0.6652, 0.5314], ["In", 0.5471, 0.6409, 0.7679], ["In", 0.3707, 0.6152, 0.6628], ["Sc", 0.9913, 0.9324, 0.9282], ["O", 0.02, 0.7533, 0.9441], ["O", 0.6389, 0.6279, 0.429], ["O", 0.9536, 0.7025, 0.8365], ["In", 0.2332, 0.2875, 0.9361], ["O", 0.9323, 0.8254, 0.7414], ["O", 0.7006, 0.3182, 0.5693], ["In", 0.3393, 0.9192, 0.7614], ["O", 0.1971, 0.381, 0.88], ["In", 0.0258, 0.994, 0.7405], ["In", 0.0995, 0.2251, 0.6791], ["In", 0.9243, 0.3558, 0.9111], ["Sc", 0.2927, 0.8903, 0.4985], ["O", 0.2341, 0.4902, 0.9521], ["In", 0.549, 0.3864, 0.7205], ["O", 0.303, 0.4358, 0.5318], ["N", 0.3568, 0.8798, 0.4364], ["O", 0.3973, 0.9022, 0.6986], ["O", 0.2124, 0.1569, 0.8206], ["Sc", 0.2368, 0.926, 0.6668], ["O", 0.1331, 0.9478, 0.8889], ["O", 0.2075, 0.0387, 0.7262], ["O", 0.9331, 0.8506, 0.5799], ["O", 0.108, 0.6279, 0.9992], ["O", 0.3321, 0.1375, 0.9074], ["N", 0.0256, 0.5438, 0.4597], ["Sc", 0.2914, 0.9666, 0.9217], ["O", 0.6238, 0.722, 0.7143], ["O", 0.7538, 0.5052, 0.8586], ["In", 0.3401, 0.5868, 0.4978], ["O", 0.6354, 0.7917, 0.5512], ["O", 0.1584, 0.907, 0.7959], ["Sc", 0.6258, 0.1282, 0.5866], ["O", 0.2342, 0.8964, 0.6036], ["O", 0.7208, 0.9428, 0.7914], ["O", 0.721, 0.2281, 0.8098], ["N", 0.9755, 0.413, 0.7866], ["O", 0.5322, 0.2059, 0.5292], ["O", 0.0395, 0.1, 0.5669], ["O", 0.3911, 0.4471, 0.6274], ["O", 0.746, 0.2837, 0.8972], ["O", 0.4878, 0.4885, 0.4683], ["In", 0.5685, 0.2306, 0.9184], ["O", 0.5372, 0.0019, 0.4631], ["Sc", 0.3523, 0.2348, 0.52], ["In", 0.7513, 0.1553, 0.6802], ["O", 0.7024, 0.5155, 0.9539], ["O", 0.0416, 0.9135, 0.6734], ["In", 0.972, 0.5065, 0.6182], ["O", 0.1113, 0.3758, 0.6415], ["N", 0.9989, 0.3872, 0.566], ["O", 0.7835, 0.0747, 0.5385], ["O", 0.1139, 0.8538, 0.5169], ["O", 0.9803, 0.2121, 0.8639], ["O", 0.3013, 0.0521, 0.528], ["In", 0.8782, 0.2588, 0.7663], ["In", 0.0883, 0.5721, 0.9093], ["O", 0.222, 0.7023, 0.4607], ["O", 0.9185, 0.6105, 0.6693], ["O", 0.7579, 0.5677, 0.6056], ["O", 0.2227, 0.6456, 0.8596], ["In", 0.1247, 0.7276, 0.8113], ["O", 0.6843, 0.78, 0.8812], ["O", 0.9389, 0.1596, 0.7076], ["Sc", 0.3781, 0.256, 0.6448], ["In", 0.8904, 0.229, 0.5764], ["In", 0.611, 0.9231, 0.9129], ["O", 0.5202, 0.7294, 0.945], ["O", 0.4781, 0.957, 0.9561], ["O", 0.1428, 0.5947, 0.5973]]}, "structure_after_r2scan": {"lattice_angstrom": [[10.88, 0.0, 0.0], [0.0, 10.88, 0.0], [0.0, 0.0, 32.759]], "sites_fractional": [["Si", 0.0131, 0.0346, 0.4208], ["Si", 0.24, 0.2254, 0.4196], ["Si", 0.9928, 0.489, 0.4118], ["Si", 0.273, 0.7705, 0.4156], ["Si", 0.4793, 0.9743, 0.4184], ["Si", 0.7777, 0.2853, 0.4165], ["Si", 0.5367, 0.5351, 0.4199], ["Si", 0.7589, 0.729, 0.4156], ["Si", 0.1381, 0.372, 0.375], ["Si", 0.3795, 0.1222, 0.3751], ["Si", 0.1173, 0.8773, 0.3784], ["Si", 0.3837, 0.6281, 0.376], ["Si", 0.625, 0.3808, 0.3762], ["Si", 0.8752, 0.1315, 0.3753], ["Si", 0.6337, 0.8747, 0.3773], ["Si", 0.8809, 0.6231, 0.3685], ["Si", 0.0042, 0.2529, 0.3332], ["Si", 0.2487, 0.9989, 0.3343], ["Si", 0.0037, 0.7554, 0.3319], ["Si", 0.2563, 0.502, 0.3337], ["Si", 0.5007, 0.2521, 0.3339], ["Si", 0.7519, 0.0022, 0.3339], ["Si", 0.5064, 0.7536, 0.3336], ["Si", 0.7479, 0.4987, 0.3315], ["Si", 0.125, 0.125, 0.2906], ["Si", 0.375, 0.375, 0.2906], ["Si", 0.125, 0.625, 0.2906], ["Si", 0.375, 0.875, 0.2906], ["Si", 0.625, 0.125, 0.2906], ["Si", 0.875, 0.375, 0.2906], ["Si", 0.625, 0.625, 0.2906], ["Si", 0.875, 0.875, 0.2906], ["Si", 0.0, 0.0, 0.2491], ["Si", 0.25, 0.25, 0.2491], ["Si", 0.0, 0.5, 0.2491], ["Si", 0.25, 0.75, 0.2491], ["Si", 0.5, 0.0, 0.2491], ["Si", 0.75, 0.25, 0.2491], ["Si", 0.5, 0.5, 0.2491], ["Si", 0.75, 0.75, 0.2491], ["Si", 0.125, 0.375, 0.2076], ["Si", 0.375, 0.125, 0.2076], ["Si", 0.125, 0.875, 0.2076], ["Si", 0.375, 0.625, 0.2076], ["Si", 0.625, 0.375, 0.2076], ["Si", 0.875, 0.125, 0.2076], ["Si", 0.625, 0.875, 0.2076], ["Si", 0.875, 0.625, 0.2076], ["Si", 0.0, 0.25, 0.1661], ["Si", 0.25, 0.0, 0.1661], ["Si", 0.0, 0.75, 0.1661], ["Si", 0.25, 0.5, 0.1661], ["Si", 0.5, 0.25, 0.1661], ["Si", 0.75, 0.0, 0.1661], ["Si", 0.5, 0.75, 0.1661], ["Si", 0.75, 0.5, 0.1661], ["Si", 0.125, 0.125, 0.1245], ["Si", 0.375, 0.375, 0.1245], ["Si", 0.125, 0.625, 0.1245], ["Si", 0.375, 0.875, 0.1245], ["Si", 0.625, 0.125, 0.1245], ["Si", 0.875, 0.375, 0.1245], ["Si", 0.625, 0.625, 0.1245], ["Si", 0.875, 0.875, 0.1245], ["Si", 0.9975, 0.0037, 0.0839], ["Si", 0.2515, 0.2473, 0.0814], ["Si", 0.9934, 0.5078, 0.0819], ["Si", 0.2495, 0.7474, 0.0861], ["Si", 0.5032, 0.0004, 0.0805], ["Si", 0.749, 0.2501, 0.0821], ["Si", 0.5042, 0.4959, 0.0811], ["Si", 0.7447, 0.7495, 0.0793], ["Si", 0.1279, 0.3848, 0.0436], ["Si", 0.3652, 0.1107, 0.0379], ["Si", 0.1087, 0.8564, 0.0485], ["Si", 0.3565, 0.6111, 0.0449], ["Si", 0.6185, 0.3636, 0.0381], ["Si", 0.8837, 0.1347, 0.0402], ["Si", 0.6289, 0.8822, 0.0343], ["Si", 0.8649, 0.6251, 0.0354], ["Si", 0.9929, 0.2805, 0.9989], ["Si", 0.2511, 0.9428, 0.0073], ["Si", 0.0016, 0.7494, 0.9958], ["Si", 0.2162, 0.5332, 0.9979], ["Si", 0.4971, 0.2285, 0.9959], ["Si", 0.8, 0.9787, 0.9996], ["Si", 0.4872, 0.8199, 0.9804], ["Si", 0.7584, 0.4719, 0.9956], ["O", 0.2416, 0.1373, 0.644], ["O", 0.4791, 0.7439, 0.6312], ["Sc", 0.7429, 0.8671, 0.7463], ["O", 0.301, 0.2621, 0.5783], ["O", 0.75, 0.8427, 0.6488], ["O", 0.8467, 0.7667, 0.453], ["In", 0.6558, 0.4331, 0.61], ["In", 0.5634, 0.9009, 0.6667], ["In", 0.0435, 0.7508, 0.7059], ["O", 0.3506, 0.823, 0.0025], ["O", 0.4019, 0.5692, 0.7161], ["O", 0.672, 0.0193, 0.7113], ["O", 0.5661, 0.2632, 0.6259], ["In", 0.7965, 0.1611, 0.8542], ["Sc", 0.0711, 0.0794, 0.8379], ["O", 0.1244, 0.6762, 0.7601], ["O", 0.3654, 0.7725, 0.5316], ["In", 0.3335, 0.5062, 0.8589], ["O", 0.8756, 0.3752, 0.9863], ["In", 0.3009, 0.2396, 0.7569], ["O", 0.9252, 0.8933, 0.9949], ["N", 0.4974, 0.6005, 0.8592], ["In", 0.6192, 0.129, 0.767], ["O", 0.4228, 0.7937, 0.7849], ["O", 0.7901, 0.9973, 0.9493], ["In", 0.2317, 0.5274, 0.7465], ["N", 0.4339, 0.1185, 0.7829], ["O", 0.5879, 0.4875, 0.7717], ["Sc", 0.7496, 0.665, 0.6631], ["O", 0.5468, 0.9939, 0.6061], ["Sc", 0.2197, 0.0908, 0.5806], ["O", 0.6523, 0.5006, 0.6696], ["O", 0.1849, 0.9696, 0.9635], ["O", 0.5989, 0.1171, 0.8758], ["O", 0.1734, 0.3539, 0.7277], ["O", 0.8807, 0.993, 0.8718], ["In", 0.6286, 0.6242, 0.9084], ["O", 0.6983, 0.2751, 0.727], ["In", 0.7883, 0.8543, 0.8387], ["N", 0.0561, 0.2454, 0.9529], ["Sc", 0.6689, 0.3802, 0.5107], ["O", 0.4176, 0.2817, 0.7027], ["In", 0.9493, 0.9945, 0.5269], ["O", 0.8908, 0.3821, 0.4192], ["In", 0.7979, 0.6922, 0.5501], ["O", 0.4267, 0.3121, 0.9606], ["Sc", 0.2209, 0.4352, 0.5809], ["N", 0.7328, 0.2705, 0.4653], ["O", 0.9429, 0.1195, 0.7925], ["Sc", 0.6127, 0.4339, 0.83], ["In", 0.857, 0.5851, 0.8105], ["O", 0.7244, 0.724, 0.7904], ["O", 0.7712, 0.5276, 0.5143], ["O", 0.3044, 0.2689, 0.461], ["O", 0.9441, 0.0023, 0.4631], ["O", 0.2821, 0.437, 0.7995], ["In", 0.6686, 0.1082, 0.488], ["N", 0.8187, 0.1307, 0.6215], ["Sc", 0.4942, 0.8312, 0.5772], ["In", 0.1029, 0.3583, 0.8244], ["In", 0.8958, 0.9526, 0.6305], ["O", 0.3829, 0.9449, 0.8597], ["In", 0.4124, 0.148, 0.8467], ["O", 0.5958, 0.1531, 0.9671], ["O", 0.4826, 0.3397, 0.8635], ["O", 0.2164, 0.7573, 0.6791], ["In", 0.4684, 0.786, 0.848], ["O", 0.1296, 0.1264, 0.4305], ["Sc", 0.0233, 0.7365, 0.4722], ["In", 0.1207, 0.782, 0.5706], ["In", 0.9625, 0.4827, 0.5091], ["O", 0.9828, 0.6767, 0.5292], ["In", 0.5353, 0.666, 0.7569], ["In", 0.3404, 0.6323, 0.6548], ["Sc", 0.9855, 0.9459, 0.9279], ["O", 0.004, 0.7626, 0.9427], ["O", 0.6471, 0.6346, 0.4277], ["O", 0.9428, 0.7354, 0.8392], ["In", 0.2364, 0.2982, 0.9343], ["O", 0.9221, 0.857, 0.7428], ["O", 0.7455, 0.3194, 0.5668], ["In", 0.3376, 0.955, 0.7608], ["O", 0.1922, 0.3986, 0.8798], ["In", 0.0219, 0.0221, 0.7434], ["In", 0.1101, 0.2345, 0.6829], ["In", 0.939, 0.3611, 0.9131], ["Sc", 0.2967, 0.9108, 0.4961], ["O", 0.2439, 0.4908, 0.9517], ["In", 0.5505, 0.4105, 0.7138], ["O", 0.3178, 0.455, 0.5303], ["N", 0.3601, 0.8864, 0.4335], ["O", 0.3969, 0.9375, 0.6979], ["O", 0.2043, 0.1916, 0.8154], ["Sc", 0.2354, 0.948, 0.6653], ["O", 0.1172, 0.964, 0.8852], ["O", 0.1973, 0.0832, 0.7243], ["O", 0.9379, 0.8599, 0.577], ["O", 0.1084, 0.6329, 0.9917], ["O", 0.3173, 0.1513, 0.9025], ["N", 0.0321, 0.5542, 0.4557], ["Sc", 0.2864, 0.9771, 0.9112], ["O", 0.6375, 0.7492, 0.7107], ["O", 0.7396, 0.5315, 0.8584], ["In", 0.3567, 0.6067, 0.4971], ["O", 0.6351, 0.7729, 0.5505], ["O", 0.1532, 0.9374, 0.7926], ["Sc", 0.65, 0.139, 0.5836], ["O", 0.2303, 0.9143, 0.6025], ["O", 0.7079, 0.9768, 0.7954], ["O", 0.71, 0.2651, 0.8081], ["N", 0.966, 0.4435, 0.7872], ["O", 0.5486, 0.2274, 0.5286], ["O", 0.0448, 0.1157, 0.5645], ["O", 0.3379, 0.4515, 0.6321], ["O", 0.7659, 0.2893, 0.901], ["O", 0.493, 0.5021, 0.4668], ["In", 0.5828, 0.2823, 0.9166], ["O", 0.5302, 0.018, 0.4625], ["Sc", 0.3673, 0.252, 0.5186], ["In", 0.7626, 0.1679, 0.68], ["O", 0.7019, 0.4996, 0.9505], ["O", 0.0407, 0.9387, 0.6744], ["In", 0.9889, 0.5321, 0.6192], ["O", 0.0503, 0.3521, 0.6382], ["N", 0.0275, 0.4155, 0.5634], ["O", 0.7657, 0.0536, 0.5381], ["O", 0.1166, 0.8785, 0.5123], ["O", 0.9851, 0.2366, 0.8624], ["O", 0.3143, 0.0675, 0.5268], ["In", 0.8708, 0.29, 0.7654], ["In", 0.0739, 0.5917, 0.9106], ["O", 0.2273, 0.7111, 0.4604], ["O", 0.932, 0.6335, 0.6727], ["O", 0.796, 0.5838, 0.6055], ["O", 0.2004, 0.6634, 0.8652], ["In", 0.1219, 0.7653, 0.8182], ["O", 0.6482, 0.8188, 0.8829], ["O", 0.9396, 0.1835, 0.7113], ["Sc", 0.3863, 0.2732, 0.6407], ["In", 0.9362, 0.261, 0.5889], ["In", 0.6237, 0.9869, 0.9199], ["O", 0.5293, 0.6956, 0.9592], ["O", 0.4612, 0.9265, 0.9454], ["O", 0.1637, 0.6199, 0.6021]]}, "definitions": "The barrier for holes is the channel's valence edge less the insulator's, and that for electrons is the insulator's conduction edge less the channel's. By our own rule, the glass's valence edge passes over one filled level for every 20 anions, which in oxides usually puts it 0.2 to 0.7 eV under the highest, and with nitrogen can put it further. Its conduction edge passes over up to as many empty levels that are spread over fewer than ten atoms.", "notes_on_the_results": {"why_null": "Most of this design's stacks have no gap, so charge can cross their interfaces and pin the line-up. The mean barriers are left null, as are those of each stack with no gap."}, "run_times": ["r²SCAN and HSE06 on the channel's crystal in our DFT code (8 atoms): 26 s on 16 vCPUs (Intel Xeon).", "melt, quench and vibrations of the glass with PET-MAD, 6 runs (114 atoms): 2,376 to 3,893 s each on 4 vCPUs (AMD EPYC).", "r²SCAN relaxation of the glass in our DFT code, 6 runs (114 atoms): 214 to 729 s each on 16 vCPUs (AMD EPYC, Intel Xeon).", "levels of the glass in our DFT code, once with HSE06 and twice with dielectric-dependent PBE0, 6 runs (114 atoms): 359 to 646 s each on 16 vCPUs (AMD EPYC).", "melt and quench of the insulator on the channel with PET-MAD, 10 runs (232 atoms): 570 to 1,318 s each on 16 vCPUs (AMD EPYC, Intel Xeon).", "r²SCAN relaxation of the stack in our DFT code, 10 runs (232 atoms): 145 to 749 s each on 16 vCPUs (AMD EPYC, Intel Xeon)."]}